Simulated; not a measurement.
{"material": "amorphous SiO₂/largely crystalline HfO₂ with an oxide layer of 75% Ta and 25% In", "family": "dipole layers between amorphous silica and largely crystalline hafnia", "design": {"dopant": "In", "codopant": "Ta", "share": 75}, "added_cations_1e14_per_cm2": {"In": 1.81, "Ta": 5.44}, "method": "Learned potentials made this structure. NEP89 quenched the two films, and PET-MAD relaxed them, and then, with every mass set to 25 u, melted the middle of the stack at 5000 K, held it at 3200 K for 4.5 ps, cooled it to 1400 K in 9 ps and then to 100 K, and relaxed it. r²SCAN at 500 eV (PAW, Γ point, dipole correction) then relaxed it for up to 12 steps, towards 0.12 eV/Å. Atoms tagged 0 stayed where the potentials put them, and those tagged 2 moved as one body. The undoped stacks' and crystalline oxides' values were calculated beforehand in the DFT code, with the same PAW files. A threshold shift is the vacuum step of a blank, which is the same stack with a layer of HfO₂, less this stack's.", "check_against_measurements": "This method missed its check: for six elements, differences between mean shifts were 0.32 V off, where 0.25 was allowed and predicting no change gives 0.44. That supports a large change's direction, and not its size. The other quantities are unchecked. No measured shift was compared for In.", "limits": "There is no silicon channel, gate metal or fixed charge, and the layer was put at the interface by hand. The potentials have no explicit long-range electrostatics. PET-MAD's energies favour large dipoles more than r²SCAN's do, so it probably exaggerates differences between layers. The slab's free faces can set its gap. The melt's height is fixed by an assumed volume for each oxide, which the added thickness mostly repeats.", "note": "This is one small glass. Its step scatters from glass to glass by 0.6 to 1.2 V, depending on the layer, so only the mean of many is a prediction. A state's shares are as the DFT code divides it among the atoms, and another division would give other shares.", "zero_of_the_shifts": "The blank only adds HfO₂ to HfO₂, which should shift nothing, yet its vacuum step lies 0.26 ± 0.05 V from that of the stack with no layer, for an unknown cause. So the zero of these shifts is unsure by about that much, and those from the blank were mostly more negative than the measured ones. This layer's mean shift is negative from the blank and positive from the stack with no layer, so the calculation doesn't show which way it moves a threshold.", "threshold_shift_of_all_cells_V": {"mean": -0.148, "standard_error": 0.063, "cells": 125, "mean_from_the_stack_with_no_layer": 0.108}, "r2SCAN": {"vacuum_step_hafnia_less_silica_eV": -1.704, "slab_gap_eV": 3.632, "highest_filled_state_shares": {"O": 0.95, "Si": 0.04, "Hf": 0.0, "Ta": 0.0, "In": 0.01}, "lowest_empty_state_shares": {"O": 0.36, "Si": 0.01, "Hf": 0.01, "Ta": 0.62, "In": 0.01}, "threshold_shift_V": 0.309, "largest_force_left_eV_per_angstrom": 0.101, "dopants": {"In": {"effective_coordination_number": 3.91, "oxygen_bond_angstrom": 2.052, "share_of_its_oxygens_on_Si": 0.43, "share_of_its_oxygens_on_Hf": 0.29}, "Ta": {"effective_coordination_number": 4.94, "oxygen_bond_angstrom": 1.932, "share_of_its_oxygens_on_Si": 0.22, "share_of_its_oxygens_on_Hf": 0.43}}, "Si_O_Si_bridges": 44, "oxygens_on_one_Si": 8, "O_O_bonds": 0}, "structure_from_the_learned_potentials": {"cell_angstrom": [10.5, 10.5, 30.0], "elements": "O O Si O Si O O O O O Si Si O O O O O O O Si O O Si O O O O O Si O O O O Si O Si O Si O O Si O O O Si O O O Si O Si Si Si Si Si O O O O O O O O O Si Si Si Si O Si O Si O O O Hf O O O O O O O Hf Hf O O O O O Hf Hf O O O O O O Hf Hf O O Hf O Hf O O Hf Hf O Hf Hf O O Hf O Hf O O Hf O O O O O O Hf O Hf O O Hf O O O Hf O Hf Hf O O Hf Hf O O Ta O O O O Ta Ta Ta O O In O O Ta O O O O O O In O O O Ta", "tags": "11101100100001111100010011001010101110101001101101000000001100000111111121221212111222211121221111211111122112211222122221212222112211121122211211111111111111111111111111", "positions_angstrom": [[3.446, 3.579, 11.394], [10.306, 4.582, 9.752], [1.287, 0.7, 9.512], [2.556, 7.418, 8.892], [1.959, 2.73, 13.941], [8.8, 1.671, 14.361], [2.048, 0.667, 8.065], [3.734, 3.728, 6.132], [1.276, 9.638, 9.999], [0.396, 8.59, 7.848], [4.088, 7.032, 8.542], [5.14, 9.681, 7.013], [4.251, 5.845, 7.454], [5.649, 2.248, 15.144], [2.884, 1.765, 13.008], [8.371, 3.839, 12.824], [0.32, 7.217, 10.148], [1.148, 5.309, 11.828], [7.866, 5.01, 7.742], [4.957, 4.532, 6.816], [5.914, 10.472, 8.214], [8.429, 10.352, 9.028], [1.022, 4.642, 8.705], [4.654, 8.32, 7.752], [7.696, 1.433, 10.888], [6.432, 9.596, 10.539], [7.579, 8.41, 8.043], [7.849, 2.363, 8.482], [9.393, 3.094, 13.905], [9.134, 9.117, 5.971], [0.443, 2.966, 13.363], [1.551, 3.405, 7.793], [7.361, 4.186, 10.166], [1.189, 8.236, 9.196], [6.669, 0.09, 12.906], [10.419, 5.817, 10.855], [5.24, 7.909, 12.35], [7.139, 3.821, 8.562], [3.632, 6.034, 11.798], [9.204, 5.132, 5.6], [2.62, 4.949, 11.191], [6.347, 9.361, 5.937], [3.873, 10.435, 6.34], [2.35, 5.002, 9.583], [5.497, 7.951, 13.95], [7.524, 7.031, 5.856], [6.343, 5.59, 11.976], [1.869, 1.826, 15.283], [2.306, 0.413, 6.482], [2.335, 1.449, 10.476], [7.704, 5.474, 6.194], [7.001, 9.549, 9.038], [0.225, 5.644, 5.987], [2.143, 3.384, 6.252], [7.676, 8.526, 6.418], [5.615, 3.677, 8.033], [6.231, 4.824, 5.787], [2.024, 1.841, 5.748], [5.064, 6.787, 9.838], [10.298, 1.442, 9.606], [0.423, 7.21, 5.531], [0.58, 5.734, 7.581], [1.295, 9.807, 5.816], [1.266, 4.502, 5.422], [0.193, 8.676, 6.256], [5.127, 6.562, 11.46], [7.744, 4.819, 11.618], [8.628, 1.352, 9.528], [8.949, 5.926, 11.494], [6.417, 0.518, 11.423], [4.949, 1.318, 11.263], [3.47, 1.963, 11.498], [9.072, 6.861, 22.743], [5.523, 2.82, 18.715], [7.322, 9.613, 24.516], [5.575, 8.324, 24.137], [0.199, 6.221, 17.121], [2.077, 4.341, 22.553], [3.742, 0.188, 20.891], [3.826, 1.931, 24.575], [0.306, 2.997, 20.747], [7.347, 0.194, 20.937], [4.36, 4.348, 16.45], [9.079, 3.082, 24.141], [0.324, 0.497, 23.042], [5.58, 4.332, 22.556], [0.328, 1.931, 24.57], [2.158, 0.164, 18.783], [0.176, 5.469, 20.869], [3.884, 2.973, 20.677], [9.073, 8.325, 24.135], [9.039, 9.302, 20.461], [3.82, 9.615, 24.511], [7.324, 7.173, 24.563], [3.91, 5.497, 20.863], [9.066, 6.311, 15.017], [4.816, 6.523, 14.507], [7.258, 8.207, 20.686], [7.324, 5.742, 23.036], [7.354, 1.445, 19.259], [5.584, 0.286, 19.085], [1.885, 6.731, 14.941], [5.519, 9.309, 20.419], [7.348, 5.501, 20.832], [2.005, 9.331, 20.382], [3.821, 7.175, 24.562], [3.824, 4.37, 24.508], [3.889, 6.639, 19.016], [0.268, 1.544, 19.3], [0.32, 9.616, 24.507], [3.823, 5.744, 23.036], [7.256, 6.823, 19.173], [7.268, 2.955, 20.641], [7.328, 1.929, 24.578], [3.825, 0.497, 23.049], [0.326, 4.372, 24.504], [3.86, 1.5, 19.273], [5.578, 9.583, 22.558], [2.075, 6.863, 22.739], [5.579, 3.079, 24.143], [2.077, 1.611, 22.754], [9.005, 0.166, 18.966], [5.574, 6.857, 22.746], [0.356, 0.229, 20.859], [2.072, 9.587, 22.553], [9.076, 4.336, 22.553], [2.077, 3.083, 24.139], [5.577, 1.608, 22.761], [2.087, 4.075, 20.452], [9.111, 2.665, 18.916], [9.075, 1.612, 22.757], [7.326, 0.494, 23.05], [0.377, 8.183, 20.696], [1.581, 8.082, 18.425], [10.202, 8.544, 15.881], [2.073, 8.327, 24.132], [2.068, 5.557, 19.116], [5.573, 4.16, 20.44], [0.323, 5.746, 23.031], [7.329, 4.369, 24.511], [9.068, 9.586, 22.556], [9.035, 4.074, 20.422], [0.229, 6.679, 19.232], [0.325, 7.176, 24.558], [9.057, 7.86, 19.015], [5.836, 3.141, 16.739], [3.866, 1.387, 17.164], [3.242, 6.7, 16.982], [3.65, 8.171, 20.368], [9.614, 3.828, 15.425], [3.443, 5.611, 15.335], [2.176, 0.71, 16.743], [1.391, 7.745, 16.461], [4.922, 9.174, 14.792], [7.235, 1.709, 17.2], [8.99, 1.073, 16.296], [7.712, 6.98, 17.029], [5.576, 5.47, 18.883], [8.327, 8.055, 15.628], [8.964, 5.307, 18.706], [7.789, 9.892, 15.852], [2.673, 4.16, 14.308], [7.111, 7.838, 14.21], [2.251, 9.478, 16.109], [0.311, 1.105, 17.22], [6.136, 0.32, 14.795], [7.239, 4.378, 16.571], [2.043, 2.635, 18.946], [5.575, 7.958, 18.823], [9.0, 5.245, 16.52]]}, "structure_after_r2SCAN": {"cell_angstrom": [10.5, 10.5, 30.0], "elements": "O O Si O Si O O O O O Si Si O O O O O O O Si O O Si O O O O O Si O O O O Si O Si O Si O O Si O O O Si O O O Si O Si Si Si Si Si O O O O O O O O O Si Si Si Si O Si O Si O O O Hf O O O O O O O Hf Hf O O O O O Hf Hf O O O O O O Hf Hf O O Hf O Hf O O Hf Hf O Hf Hf O O Hf O Hf O O Hf O O O O O O Hf O Hf O O Hf O O O Hf O Hf Hf O O Hf Hf O O Ta O O O O Ta Ta Ta O O In O O Ta O O O O O O In O O O Ta", "tags": "11101100100001111100010011001010101110101001101101000000001100000111111121221212111222211121221111211111122112211222122221212222112211121122211211111111111111111111111111", "positions_angstrom": [[3.41, 3.565, 11.427], [10.288, 4.57, 9.734], [1.256, 0.697, 9.496], [2.556, 7.418, 8.892], [1.648, 2.692, 13.903], [8.456, 1.697, 14.391], [2.048, 0.667, 8.065], [3.734, 3.728, 6.132], [1.261, 9.639, 9.997], [0.396, 8.59, 7.848], [4.088, 7.032, 8.542], [5.14, 9.681, 7.013], [4.251, 5.845, 7.454], [5.168, 2.251, 15.108], [2.638, 1.781, 12.986], [8.137, 3.866, 12.833], [0.318, 7.204, 10.146], [1.1, 5.267, 11.821], [7.866, 5.01, 7.742], [4.957, 4.532, 6.816], [5.914, 10.472, 8.214], [8.421, 10.349, 9.058], [1.022, 4.642, 8.705], [4.654, 8.32, 7.752], [7.614, 1.428, 10.881], [6.396, 9.592, 10.532], [7.579, 8.41, 8.043], [7.849, 2.363, 8.482], [9.098, 3.092, 13.924], [9.134, 9.117, 5.971], [0.13, 2.942, 13.349], [1.551, 3.405, 7.793], [7.291, 4.216, 10.161], [1.189, 8.236, 9.196], [6.585, 0.082, 12.921], [10.386, 5.802, 10.84], [5.0, 7.966, 12.296], [7.139, 3.821, 8.562], [3.573, 6.014, 11.778], [9.204, 5.132, 5.6], [2.574, 4.919, 11.191], [6.347, 9.361, 5.937], [3.873, 10.435, 6.34], [2.342, 4.993, 9.585], [5.059, 8.006, 13.91], [7.524, 7.031, 5.856], [6.29, 5.694, 11.972], [1.488, 1.748, 15.211], [2.306, 0.413, 6.482], [2.282, 1.469, 10.455], [7.704, 5.474, 6.194], [7.001, 9.549, 9.038], [0.225, 5.644, 5.987], [2.143, 3.384, 6.252], [7.676, 8.526, 6.418], [5.615, 3.677, 8.033], [6.231, 4.824, 5.787], [2.024, 1.841, 5.748], [5.05, 6.792, 9.83], [10.268, 1.439, 9.606], [0.423, 7.21, 5.531], [0.58, 5.734, 7.581], [1.295, 9.807, 5.816], [1.266, 4.502, 5.422], [0.193, 8.676, 6.256], [5.04, 6.595, 11.443], [7.653, 4.869, 11.605], [8.598, 1.354, 9.548], [8.918, 5.906, 11.485], [6.338, 0.505, 11.427], [4.844, 1.281, 11.337], [3.368, 1.953, 11.528], [8.516, 6.818, 22.731], [5.012, 2.802, 18.707], [6.766, 9.571, 24.505], [5.019, 8.282, 24.125], [-0.303, 6.218, 17.129], [1.52, 4.298, 22.542], [3.191, 0.163, 20.884], [3.27, 1.888, 24.564], [-0.235, 2.964, 20.737], [6.816, 0.166, 20.918], [3.936, 4.388, 16.44], [8.522, 3.039, 24.13], [-0.232, 0.454, 23.031], [5.024, 4.29, 22.545], [-0.228, 1.888, 24.558], [1.638, 0.149, 18.769], [-0.373, 5.44, 20.863], [3.355, 2.948, 20.669], [8.517, 8.283, 24.124], [8.507, 9.281, 20.446], [3.263, 9.572, 24.499], [6.767, 7.13, 24.552], [3.363, 5.466, 20.852], [8.571, 6.304, 15.03], [4.329, 6.612, 14.471], [6.716, 8.184, 20.669], [6.768, 5.699, 23.025], [6.814, 1.422, 19.254], [5.046, 0.266, 19.091], [1.406, 6.693, 14.945], [4.975, 9.278, 20.409], [6.809, 5.473, 20.816], [1.471, 9.308, 20.365], [3.265, 7.132, 24.551], [3.268, 4.327, 24.497], [3.35, 6.623, 19.023], [-0.258, 1.527, 19.288], [-0.236, 9.573, 24.496], [3.266, 5.701, 23.025], [6.718, 6.806, 19.16], [6.732, 2.926, 20.636], [6.772, 1.886, 24.566], [3.269, 0.454, 23.037], [-0.23, 4.329, 24.493], [3.332, 1.481, 19.271], [5.022, 9.541, 22.547], [1.519, 6.82, 22.727], [5.022, 3.036, 24.132], [1.521, 1.568, 22.743], [8.483, 0.147, 18.937], [5.018, 6.814, 22.735], [-0.186, 0.199, 20.84], [1.516, 9.544, 22.541], [8.52, 4.293, 22.542], [1.521, 3.04, 24.127], [5.021, 1.565, 22.75], [1.552, 4.045, 20.444], [8.577, 2.644, 18.899], [8.519, 1.569, 22.746], [6.77, 0.451, 23.038], [-0.152, 8.156, 20.696], [1.096, 8.051, 18.443], [9.74, 8.536, 15.91], [1.517, 8.284, 24.121], [1.531, 5.529, 19.117], [5.041, 4.137, 20.426], [-0.233, 5.703, 23.02], [6.773, 4.327, 24.5], [8.512, 9.544, 22.545], [8.497, 4.048, 20.408], [-0.297, 6.66, 19.237], [-0.232, 7.133, 24.547], [8.53, 7.842, 19.022], [5.347, 3.12, 16.717], [3.357, 1.396, 17.17], [2.749, 6.678, 16.983], [3.117, 8.146, 20.382], [9.264, 3.854, 15.437], [3.004, 5.634, 15.306], [1.687, 0.684, 16.722], [0.917, 7.717, 16.464], [4.449, 9.284, 14.638], [6.708, 1.663, 17.188], [8.5, 1.071, 16.321], [7.203, 6.974, 17.042], [5.036, 5.453, 18.878], [7.862, 8.053, 15.667], [8.456, 5.289, 18.699], [7.322, 9.89, 15.869], [2.324, 4.133, 14.294], [6.641, 7.851, 14.272], [1.786, 9.434, 16.123], [-0.157, 1.154, 17.194], [5.748, 0.356, 14.7], [6.788, 4.319, 16.554], [1.516, 2.623, 18.947], [5.032, 7.942, 18.817], [8.534, 5.221, 16.514]]}, "run_times": ["melt and quench of 2 cells with the learned potential PET-MAD, 64 runs (170 atoms): 2,376 to 5,275 s each on 4 vCPUs (AMD EPYC, Intel Xeon).", "r²SCAN relaxation, 128 runs (170 atoms): 103 to 959 s each on 16 vCPUs (AMD EPYC, Intel Xeon).", "HSE06 single point, 4 runs (170 atoms): 453 to 756 s each on 16 vCPUs (AMD EPYC, Intel Xeon)."]}